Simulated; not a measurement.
{"material": "amorphous La₀.₇Al₀.₃O₁.₅ on SiGe", "family": "amorphous insulators on silicon, germanium and other cubic channels", "design": {"channel": "SiGe", "host": "La", "guest": "Al", "share": 0.3, "nitrogen": 0}, "what": "one cell of amorphous La₀.₇Al₀.₃O₁.₅", "formula": "Al12La28O60", "method": "Quenched from the melt with the learned potential PET-MAD, which also gave the vibrations, and relaxed with its cell in r²SCAN (our DFT code). The gap with vibrations is from one snapshot, so its difference from the gap at rest is noisy. A gap is at Γ. It passes over one filled level for every 20 anions, and up to as many empty ones that are spread over fewer than ten atoms. The optical permittivity is from r²SCAN in VASP.", "check_against_measurements": {"summary": "This method failed its check, against internal photoemission from one group on 12 channels and photoemission from seven groups on silicon. Between channels, a change in the insulator's conduction edge over the channel's valence edge was 0.68 eV off (root mean square), where 0.5 was allowed and predicting no change gives 0.70. A change of insulator was 0.69 eV off for electrons, against 0.64, and 0.87 for holes, against 0.92. Without silica, both were about twice as far off as predicting no change. Against internal photoemission, the conduction edges of insulators other than silica lay 0.5 eV too low on silicon, on average, and 0.5 eV too high on germanium. Barriers for holes were 0.7 eV too high on average, and Al₂O₃'s and HfO₂'s on silicon 0.9 to 2.3 eV too high. Nine of the alloy channels weren't compared, SiGe among them. The channel's gap, which the barrier for electrons subtracts, is unchecked, as are the density, the permittivity and the bonds.", "properties": {}}, "caveats": ["By our own rule, a cell is partly crystallised if its cations' strongest Bragg peak is over half a perfect crystal's. Glassy ones have 0.15 to 0.4 of it, and some lie between.", "The hybrid's gaps of these glasses can miss those of real films by about 2 eV either way. Silica's is 9.9 eV against a measured 8.9 (Afanas'ev and Stesmans, 2000)."], "quench_ps": 13.8, "partly_crystallised": false, "density_g_cm3": 5.592, "optical_permittivity_zz": 3.9, "gap_ev": {"r2scan": 4.242, "hse06": 5.269, "dielectric_dependent_pbe0": 6.067, "dielectric_dependent_pbe0_with_vibrations": 5.41}, "cations": {"Al": {"anions_around": 4.083, "median_bond_angstrom": 1.768}, "La": {"anions_around": 6.857, "median_bond_angstrom": 2.497}}, "largest_force_left_ev_angstrom": 0.041, "structure_from_learned_potential": {"lattice_angstrom": [[11.582, 0.0, 0.0], [0.0, 11.582, 0.0], [0.0, 0.0, 11.582]], "sites_fractional": [["O", 0.8549, 0.9796, 0.0867], ["Al", 0.7048, 0.4432, 0.4449], ["La", 0.7929, 0.6731, 0.2145], ["O", 0.3779, 0.7677, 0.1402], ["Al", 0.3772, 0.8719, 0.024], ["O", 0.6747, 0.1558, 0.055], ["La", 0.4383, 0.2373, 0.6606], ["Al", 0.5142, 0.0037, 0.4383], ["O", 0.9289, 0.8434, 0.8518], ["La", 0.7555, 0.29, 0.6955], ["La", 0.3189, 0.3967, 0.1265], ["O", 0.6452, 0.9593, 0.5125], ["O", 0.285, 0.2196, 0.9866], ["O", 0.2296, 0.1995, 0.6985], ["O", 0.0083, 0.4871, 0.4697], ["La", 0.9819, 0.1156, 0.2349], ["O", 0.419, 0.8989, 0.3838], ["O", 0.6008, 0.5555, 0.8605], ["La", 0.0787, 0.7188, 0.7824], ["O", 0.7921, 0.5498, 0.3714], ["O", 0.2012, 0.1889, 0.2051], ["La", 0.5009, 0.6297, 0.0325], ["O", 0.8394, 0.3228, 0.9041], ["O", 0.4266, 0.0843, 0.8048], ["O", 0.8792, 0.2769, 0.1848], ["O", 0.0587, 0.715, 0.577], ["O", 0.245, 0.3899, 0.5572], ["O", 0.4059, 0.4354, 0.779], ["O", 0.5105, 0.3831, 0.0126], ["La", 0.7348, 0.1569, 0.4212], ["La", 0.0155, 0.8622, 0.3974], ["La", 0.7669, 0.6968, 0.8737], ["O", 0.4294, 0.7984, 0.9033], ["O", 0.0038, 0.0889, 0.7773], ["O", 0.0619, 0.0002, 0.5621], ["O", 0.8571, 0.0139, 0.3396], ["La", 0.987, 0.4373, 0.2482], ["O", 0.7131, 0.4879, 0.6046], ["La", 0.5632, 0.9543, 0.7145], ["La", 0.4718, 0.7065, 0.3478], ["O", 0.0578, 0.113, 0.0161], ["O", 0.2407, 0.0596, 0.4072], ["O", 0.4348, 0.052, 0.5604], ["La", 0.2021, 0.0648, 0.8469], ["Al", 0.1536, 0.219, 0.0633], ["O", 0.8202, 0.3385, 0.4827], ["La", 0.1931, 0.5873, 0.4816], ["La", 0.9832, 0.46, 0.9312], ["Al", 0.0111, 0.1282, 0.6301], ["O", 0.3783, 0.6384, 0.5003], ["La", 0.5297, 0.6028, 0.6276], ["La", 0.6634, 0.9724, 0.1636], ["O", 0.0706, 0.6716, 0.9876], ["La", 0.8692, 0.6135, 0.5629], ["O", 0.6704, 0.8176, 0.3009], ["O", 0.494, 0.5313, 0.2156], ["La", 0.0166, 0.8746, 0.046], ["La", 0.1813, 0.6849, 0.1677], ["O", 0.4646, 0.9862, 0.0736], ["O", 0.2804, 0.6452, 0.7675], ["O", 0.2263, 0.8776, 0.7568], ["O", 0.399, 0.3278, 0.3005], ["La", 0.4902, 0.1668, 0.9703], ["Al", 0.5312, 0.4198, 0.8648], ["O", 0.6175, 0.22, 0.5763], ["O", 0.8624, 0.1302, 0.5902], ["Al", 0.6997, 0.8301, 0.4508], ["O", 0.857, 0.5092, 0.0962], ["La", 0.2398, 0.2523, 0.3996], ["Al", 0.2863, 0.5102, 0.8371], ["La", 0.2894, 0.9886, 0.2337], ["Al", 0.5178, 0.4172, 0.3196], ["Al", 0.3439, 0.7821, 0.7789], ["La", 0.7179, 0.3491, 0.1043], ["O", 0.1879, 0.5114, 0.2633], ["O", 0.6152, 0.7147, 0.4967], ["O", 0.675, 0.7336, 0.0557], ["O", 0.2331, 0.9179, 0.0174], ["Al", 0.1689, 0.3364, 0.6766], ["O", 0.5728, 0.0752, 0.3191], ["O", 0.0945, 0.9441, 0.2224], ["La", 0.8573, 0.1213, 0.9358], ["O", 0.103, 0.3635, 0.0737], ["O", 0.8422, 0.807, 0.4954], ["O", 0.0348, 0.2717, 0.3762], ["O", 0.6574, 0.3531, 0.3096], ["Al", 0.9701, 0.3432, 0.4928], ["O", 0.3104, 0.5406, 0.986], ["O", 0.7048, 0.7992, 0.7278], ["O", 0.1577, 0.4354, 0.7938], ["O", 0.7336, 0.0541, 0.7901], ["La", 0.8578, 0.9385, 0.6801], ["O", 0.582, 0.2904, 0.8066], ["O", 0.0301, 0.2862, 0.622], ["La", 0.274, 0.9181, 0.5438], ["O", 0.9809, 0.7306, 0.2249], ["O", 0.4334, 0.8104, 0.663], ["O", 0.2019, 0.7665, 0.3625], ["O", 0.9148, 0.5895, 0.7777], ["O", 0.5505, 0.4805, 0.4519]]}, "structure_after_r2scan": {"lattice_angstrom": [[11.256, 0.071, 0.241], [0.071, 11.585, 0.109], [0.241, 0.109, 11.785]], "sites_fractional": [["O", 0.8701, 0.9622, 0.0626], ["Al", 0.6853, 0.4344, 0.4718], ["La", 0.7911, 0.6417, 0.2316], ["O", 0.3872, 0.7715, 0.1301], ["Al", 0.4068, 0.8746, 0.0128], ["O", 0.687, 0.1512, 0.0514], ["La", 0.4363, 0.2674, 0.6471], ["Al", 0.5041, 0.0284, 0.4129], ["O", 0.9371, 0.8335, 0.8174], ["La", 0.7585, 0.2757, 0.6992], ["La", 0.3328, 0.3811, 0.1329], ["O", 0.6262, 0.9646, 0.4904], ["O", 0.305, 0.2106, 0.0141], ["O", 0.2463, 0.2567, 0.7598], ["O", 0.0064, 0.5347, 0.5527], ["La", 0.9857, 0.0644, 0.2108], ["O", 0.4108, 0.9149, 0.3711], ["O", 0.6108, 0.5628, 0.8747], ["La", 0.0801, 0.6917, 0.7424], ["O", 0.7586, 0.5532, 0.403], ["O", 0.1573, 0.2093, 0.213], ["La", 0.5129, 0.6206, 0.0456], ["O", 0.8424, 0.3137, 0.8937], ["O", 0.4312, 0.0896, 0.7847], ["O", 0.8703, 0.2376, 0.2317], ["O", 0.0698, 0.8139, 0.5726], ["O", 0.255, 0.3855, 0.5658], ["O", 0.4129, 0.453, 0.7904], ["O", 0.5253, 0.3813, 0.0162], ["La", 0.7532, 0.157, 0.4147], ["La", 0.018, 0.8186, 0.3736], ["La", 0.762, 0.7247, 0.8767], ["O", 0.4507, 0.8004, 0.8917], ["O", 0.0095, 0.0824, 0.7724], ["O", 0.1641, 0.1033, 0.5858], ["O", 0.8427, 0.9895, 0.3191], ["La", 0.0054, 0.3966, 0.2334], ["O", 0.6781, 0.4781, 0.6246], ["La", 0.5728, 0.9719, 0.6898], ["La", 0.4539, 0.7131, 0.3489], ["O", 0.0688, 0.1132, 0.0073], ["O", 0.1467, 0.0004, 0.3664], ["O", 0.3998, 0.1033, 0.5016], ["La", 0.2212, 0.0814, 0.8367], ["Al", 0.1551, 0.2206, 0.0617], ["O", 0.825, 0.3506, 0.5046], ["La", 0.1927, 0.5444, 0.4394], ["La", 0.9617, 0.4623, 0.9276], ["Al", 0.0289, 0.1546, 0.6414], ["O", 0.3453, 0.6452, 0.506], ["La", 0.4851, 0.6072, 0.6348], ["La", 0.6793, 0.9603, 0.1652], ["O", 0.0622, 0.6774, 0.9697], ["La", 0.8089, 0.6268, 0.5882], ["O", 0.6571, 0.8005, 0.3006], ["O", 0.4985, 0.5219, 0.2369], ["La", 0.0532, 0.8796, 0.9742], ["La", 0.1729, 0.6646, 0.1411], ["O", 0.5033, 0.9787, 0.0566], ["O", 0.297, 0.6577, 0.7757], ["O", 0.2032, 0.8751, 0.7839], ["O", 0.3853, 0.3179, 0.3161], ["La", 0.5073, 0.1596, 0.9549], ["Al", 0.5436, 0.4265, 0.8684], ["O", 0.6249, 0.1953, 0.5834], ["O", 0.8997, 0.123, 0.5697], ["Al", 0.6844, 0.8291, 0.4439], ["O", 0.8467, 0.4749, 0.1149], ["La", 0.2281, 0.2096, 0.4127], ["Al", 0.2888, 0.5259, 0.8529], ["La", 0.2743, 0.9428, 0.2212], ["Al", 0.5037, 0.4071, 0.3439], ["Al", 0.3411, 0.8014, 0.7885], ["La", 0.7077, 0.324, 0.1376], ["O", 0.2001, 0.4935, 0.2437], ["O", 0.5956, 0.7188, 0.5084], ["O", 0.6858, 0.7221, 0.0677], ["O", 0.265, 0.9371, 0.0058], ["Al", 0.1694, 0.3657, 0.6931], ["O", 0.5896, 0.0912, 0.3017], ["O", 0.0863, 0.8694, 0.1725], ["La", 0.8606, 0.1149, 0.926], ["O", 0.1005, 0.3634, 0.0499], ["O", 0.8319, 0.8041, 0.4829], ["O", 0.0669, 0.3473, 0.4151], ["O", 0.6515, 0.3466, 0.3404], ["Al", 0.9726, 0.3885, 0.528], ["O", 0.3102, 0.5444, 0.9994], ["O", 0.7155, 0.8078, 0.7087], ["O", 0.1517, 0.4779, 0.7951], ["O", 0.7379, 0.0596, 0.7798], ["La", 0.8826, 0.9336, 0.6579], ["O", 0.5811, 0.2958, 0.8037], ["O", 0.0243, 0.3114, 0.653], ["La", 0.2541, 0.9213, 0.545], ["O", 0.9918, 0.6418, 0.2682], ["O", 0.4126, 0.8433, 0.66], ["O", 0.2248, 0.7455, 0.3276], ["O", 0.8933, 0.5947, 0.7844], ["O", 0.5175, 0.4528, 0.483]]}, "run_times": ["r²SCAN and HSE06 on the channel's crystal in our DFT code (8 atoms): 40 s on 16 vCPUs (AMD EPYC).", "melt, quench and vibrations of the glass with PET-MAD, 6 runs (100 atoms): 1,392 to 1,941 s each on 4 vCPUs (AMD EPYC).", "r²SCAN relaxation of the glass in our DFT code, 6 runs (100 atoms): 110 to 1,092 s each on 16 vCPUs (AMD EPYC, Intel Xeon).", "levels of the glass in our DFT code, once with HSE06 and twice with dielectric-dependent PBE0, 6 runs (100 atoms): 223 to 820 s each on 16 vCPUs (AMD EPYC, Intel Xeon).", "melt and quench of the insulator on the channel with PET-MAD, 10 runs (219 atoms): 545 to 1,950 s each on 16 vCPUs (AMD EPYC, Intel Xeon).", "r²SCAN relaxation of the stack in our DFT code, 10 runs (219 atoms): 144 to 429 s each on 16 vCPUs (AMD EPYC, Intel Xeon)."]}